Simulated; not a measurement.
{"formula": "Na3ZnB5O10", "space_group": "P2_1/c", "property": "spin–orbit splittings at the band edges", "method": {"name": "r²SCAN with spin–orbit coupling", "program": "dft", "known_error": "In our tests on 11 semiconductors with no atom heavier than tellurium, r²SCAN's split-off energies were typically 5% under the measured ones (in Carrier and Wei, arXiv:cond-mat/0403409), while its gaps are usually too narrow, and its spin splittings have had only one test against measurement (Sakano et al., arXiv:1205.3005)."}, "notes": ["The bands, and so the gap, were made self-consistent with spin–orbit coupling, with no atom moved.", "The crystal has an inversion, which with time reversal keeps every level twofold, so no band's spins are split.", "Coordinates of k are in the reciprocal axes of the conventional cell.", "The remaining notes are on the crystal's structure and ground state.", "The gap in r²SCAN is typically 20 to 30% too narrow, by our tests."], "structure": {"cell": {"a": 6.505, "b": 18.164, "c": 7.9, "beta": 114.22}, "sites": [["Na", "4e", 0.1291, 0.0694, 0.3428], ["Na", "4e", 0.1674, 0.0803, 0.8918], ["Na", "4e", 0.2948, 0.741, 0.4201], ["Zn", "4e", 0.3566, 0.5959, 0.1978], ["B", "4e", 0.0503, 0.1952, 0.5015], ["B", "4e", 0.2956, 0.2032, 0.1698], ["B", "4e", 0.3171, 0.5768, 0.8414], ["B", "4e", 0.3274, 0.5714, 0.5357], ["B", "4e", 0.4374, 0.1658, 0.7292], ["O", "4e", 0.0863, 0.229, 0.0407], ["O", "4e", 0.126, 0.674, 0.1491], ["O", "4e", 0.1998, 0.1455, 0.6235], ["O", "4e", 0.2436, 0.5455, 0.6626], ["O", "4e", 0.2588, 0.5434, 0.9652], ["O", "4e", 0.2603, 0.5402, 0.3683], ["O", "4e", 0.3301, 0.1304, 0.1953], ["O", "4e", 0.4319, 0.6425, 0.8751], ["O", "4e", 0.4607, 0.2455, 0.7586], ["O", "4e", 0.477, 0.6298, 0.5881]], "relaxed_in": "r²SCAN", "starting_structure": "a calculated one from the Materials Project"}, "values": {"r²SCAN_gap_without_the_coupling_eV": 4.98, "r²SCAN_gap_with_the_coupling_eV": 4.98, "valence_top_at": "near k = (0.25, 0, −0.42)", "conduction_bottom_at": "Γ", "valence_spin_splitting_meV": 0, "valence_spin_splitting_coefficient_α_eV_Å": 0, "conduction_spin_splitting_meV": 0, "conduction_spin_splitting_coefficient_α_eV_Å": 0}, "ground_state": {"method": "r²SCAN", "program": "dft", "energy_above_hull_meV_per_atom": 0, "magnetic_order": "none"}, "notes_on_the_results": {"notes": ["Without the coupling, neither edge is a threefold level that lies clear of the other bands, so no split-off energy is given."]}, "run_times": {"this_property": ["r²SCAN+SOC single point with band energies (76 atoms, 12 k-points, with a search for the band edges over many further k-points): 63 s on 16 vCPUs (AMD EPYC)."]}}